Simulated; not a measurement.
{"series": "AlH(CH3)2* → AlH(CH3)* + CH3*, on the clean faces of conductors", "what_changes": "the face", "about": "These values are gathered from the members' own records, and the series may have further members that aren't given here. A pair of members is compared in the methods that have both. The methods disagree on it if two put it in opposite orders, each by more than any stated margin, and it's otherwise too close to tell if one is within that margin. Signs are counted likewise. A percentage is null where the mean size is within the margin. Agreement between methods doesn't show that they're right.", "quantities": [{"quantity": "the reaction's energy, in eV", "methods_and_checks": ["Plane-wave PAW DFT. rev-vdW-DF2 made the structures and vibrations, from starts that learned potentials proposed, and r²SCAN+rVV10, optB88-vdW and RPBE are single points on those structures. optB88-vdW is close kin to rev-vdW-DF2, so their agreement shows little, and RPBE has no dispersion, so it binds large fragments too weakly. A star marks what is adsorbed. Each fragment is alone in its cell on a clean face, where a film that grows is crowded and rough. Energies are electronic, with no zero-point energy unless they say so. Against 9 binding energies of H, O and small molecules on Ru, Rh and Ir, derived from measurements, the mean absolute error was 0.33 eV (29% of the mean size) in rev-vdW-DF2, 0.49 (43%) in r²SCAN+rVV10, 0.33 (29%) in optB88-vdW and 0.29 (25%) in RPBE. In rev-vdW-DF2, all of them were too strong. RPBE's error is mostly that of NH₃ and two alkanes, which it binds too weakly or not at all. In rev-vdW-DF2, 7 differences between them of over 0.2 eV (0.61 on average) were 25% off, and 100% had the right sign. So rev-vdW-DF2 missed our pass mark (0.2 eV and 25%, with differences under 50% off and 85% right in sign). Trends between faces are barely tested. No measured case had a halogen, a precursor or a large ligand, or was on Mo or a compound. In all 26 whole reactions that were checked against tabulated enthalpies (of metal halides, carbonyls and RuO₄), all four methods put the way from the gaseous precursor to the film too far uphill, by a mean 1.6 to 1.9 eV a molecule (47% to 57% of the mean size). Their spread doesn't show this error, and how it's shared among the steps is unknown."], "members": [{"member": "Al₃Sc(111)", "rev-vdW-DF2": -0.2, "r²SCAN+rVV10": -0.18, "optB88-vdW": -0.2, "RPBE": -0.15}, {"member": "Al₃Ta(110)", "rev-vdW-DF2": 0.29, "r²SCAN+rVV10": 0.41, "optB88-vdW": 0.27, "RPBE": 0.15}, {"member": "Al₃Ti(110)", "rev-vdW-DF2": 0.04, "r²SCAN+rVV10": 0.12, "optB88-vdW": 0.02, "RPBE": -0.09}, {"member": "CoAl(110)", "rev-vdW-DF2": -0.62, "r²SCAN+rVV10": -0.85, "optB88-vdW": -0.47, "RPBE": -0.44}, {"member": "IrAl(110)", "note": "AlH(CH3)2* is 0.72 eV higher in rev-vdW-DF2 in the lowest pose found with no bond past the usual limit. AlH(CH3)* is 0.80 eV higher in rev-vdW-DF2 in the lowest pose found with no bond past the usual limit.", "rev-vdW-DF2": -0.35, "r²SCAN+rVV10": -0.43, "optB88-vdW": -0.26}, {"member": "NiAl(100)", "rev-vdW-DF2": -0.66, "r²SCAN+rVV10": -0.63, "optB88-vdW": -0.71, "RPBE": -0.81}, {"member": "NiAl(110)", "rev-vdW-DF2": 0.28, "r²SCAN+rVV10": 0.11, "optB88-vdW": 0.39, "RPBE": 0.39}, {"member": "Ni₂Al₃(10-11)", "rev-vdW-DF2": -0.46, "r²SCAN+rVV10": -0.53, "optB88-vdW": -0.41, "RPBE": -0.5}, {"member": "RhAl(110)", "note": "AlH(CH3)2* is 0.44 eV higher in rev-vdW-DF2 in the lowest pose found with no bond past the usual limit. AlH(CH3)* is 0.62 eV higher in rev-vdW-DF2 in the lowest pose found with no bond past the usual limit.", "rev-vdW-DF2": -0.19, "r²SCAN+rVV10": -0.35, "optB88-vdW": -0.06, "RPBE": -0.05}, {"member": "RuAl(100)", "rev-vdW-DF2": 0.5, "r²SCAN+rVV10": 0.72, "optB88-vdW": 0.45, "RPBE": 0.34}, {"member": "RuAl(110)", "rev-vdW-DF2": -0.41, "r²SCAN+rVV10": -0.47, "RPBE": -0.29}, {"member": "γ-TiAl(110)", "rev-vdW-DF2": 0.09, "r²SCAN+rVV10": 0.14, "optB88-vdW": 0.01, "RPBE": -0.15}, {"member": "η₂-CuAl(001)", "rev-vdW-DF2": -0.3, "r²SCAN+rVV10": -0.08, "optB88-vdW": -0.39, "RPBE": -0.43}, {"member": "θ-CuAl₂(001)", "rev-vdW-DF2": -0.07, "r²SCAN+rVV10": 0.03, "optB88-vdW": -0.15, "RPBE": -0.19}, {"member": "θ-CuAl₂(101)", "rev-vdW-DF2": -0.05, "r²SCAN+rVV10": -0.07, "optB88-vdW": 0.0, "RPBE": -0.04}]}, {"quantity": "the barrier, as the rise from the reactants to the highest of them, the top and the products, in eV"}]}